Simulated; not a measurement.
{"formula": "Li4TeS", "space_group": "P4/mmm", "property": "band gap", "method": {"name": "HSE06, without phonons or spin–orbit coupling, but for the values that name the coupling", "program": "dft", "known_error": "In our tests on 150 semiconductors to which it gave 1 to 4 eV, HSE06 missed the measured gap by 0.3 eV on average, and was up to about 1 eV too narrow in ionic ones."}, "notes": ["The change that spin–orbit coupling makes to the gap is from HSE06 made self-consistent with it.", "In our tests on 16 gaps under 4 eV, HSE06 with the coupling was 0.2 eV narrower than measured on average, and it can be 1 eV narrower in an ionic crystal."], "values": {"band_gap_eV": 3.08, "gap_type": "direct", "valence_top_at": "Γ", "conduction_bottom_at": "Γ", "least_direct_gap_eV": 3.08, "band_gap_with_spin_orbit_eV": 2.84, "least_direct_gap_with_spin_orbit_eV": 2.84}, "structure": {"cell": {"a": 4.295, "c": 6.191}, "sites": [["Li", "4i", 0, 0.5, 0.2735], ["Te", "1a", 0, 0, 0], ["S", "1d", 0.5, 0.5, 0.5]], "relaxed_in": "r²SCAN", "starting_structure": "a calculated one from the Alexandria database"}, "ground_state": {"method": "r²SCAN", "program": "dft", "energy_above_hull_meV_per_atom": 45, "band_gap_eV": 2.76, "band_gap_with_spin_orbit_eV": 2.55, "magnetic_order": "none"}, "run_times": {"this_property": ["HSE06 single point with band energies (6 atoms, 72 k-points, bands at 3 k-points): 5 s on 16 vCPUs (Intel Xeon).", "HSE06 single point (6 atoms, 32 k-points): 4 s on 16 vCPUs (Intel Xeon).", "HSE06+SOC single point (6 atoms, 32 k-points): 10 s on 16 vCPUs (Intel Xeon).", "Together these used 5.1 vCPU-minutes."]}}